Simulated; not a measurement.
{"formula": "SrPtCuGe2", "space_group": "I-4m2", "property": "Bader charges", "method": {"name": "r²SCAN, with Bader's analysis of the density", "program": "our DFT code", "known_error": "In our tests on over 100 crystals, our DFT code's and VASP's mean charges of an element differed by 0.01 e in the median, and by about 0.3 e at most, in perchlorates, where our DFT code's match a calculation with all the electrons."}, "notes": ["A Bader charge is not an oxidation state: in a salt it's usually smaller, and in an alloy it also counts how the atoms share the space.", "Our own script averages the atoms' charges, and gives any maximum of the density on a bond between two like atoms of a non-metal or metalloid to those atoms.", "Electrons between the atoms, as in an electride, count as an atom's unless the density has a maximum there.", "The values leave out spin–orbit coupling."], "structure": {"cell": {"a": 4.322, "c": 10.316}, "sites": [["Sr", "2a", 0, 0, 0], ["Pt", "2c", 0, 0.5, 0.25], ["Cu", "2d", 0, 0.5, 0.75], ["Ge", "4e", 0, 0, 0.3714]], "relaxed_in": "r²SCAN", "starting_structure": "a calculated one from the Alexandria database"}, "values": {"mean_charges_e": {"Sr": 1.4, "Pt": -1.03, "Cu": -0.03, "Ge": -0.17}, "mean_basin_volumes_Å3": {"Sr": 17.9, "Pt": 23.9, "Cu": 15.1, "Ge": 19.7}}, "ground_state": {"method": "r²SCAN", "program": "our DFT code", "energy_above_hull_meV_per_atom": 33, "magnetic_order": "none"}, "run_times": {"this_property": ["Our DFT code, r²SCAN single point with Bader charges (5 atoms, 864 k-points): 18 s on 4 vCPUs (AMD EPYC)."]}}